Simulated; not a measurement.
{"formula": "Pt6InAs", "space_group": "P4/mmm", "property": "band gap", "method": {"name": "HSE06, without phonons or spin–orbit coupling", "program": "dft", "known_error": "In our tests HSE06 closed several narrow gaps, of up to 0.3 eV, and an optical one of 0.75 eV. A zero can also be false where the real crystal has a lower symmetry."}, "values": {"band_gap_eV": 0.0, "band_gap_with_spin_orbit_eV": null}, "structure": {"cell": {"a": 4.007, "c": 7.919}, "sites": [["Pt", "1a", 0, 0, 0], ["Pt", "1b", 0, 0, 0.5], ["Pt", "4i", 0, 0.5, 0.255], ["In", "1c", 0.5, 0.5, 0], ["As", "1d", 0.5, 0.5, 0.5]], "relaxed_in": "r²SCAN", "starting_structure": "a guess, made by putting other elements into a known structure and scaling its cell"}, "ground_state": {"method": "r²SCAN", "program": "dft", "energy_above_hull_meV_per_atom": 153, "band_gap_eV": 0.0, "band_gap_with_spin_orbit_eV": 0.0, "magnetic_order": "none"}, "notes_on_the_results": {"notes": ["HSE06 with spin–orbit coupling wasn't run, since so plain a metal would have no gap with it either."]}, "run_times": {"this_property": ["HSE06 single point with band energies (8 atoms, 128 k-points, bands at 9 k-points): 18 s on 16 vCPUs (AMD EPYC)."]}}